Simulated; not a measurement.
{"formula": "FrFeCr2O8", "space_group": "P-3", "property": "refractive index and optical absorption", "method": {"name": "r²SCAN+U by independent particles, moved to HSE06's gap, without excitons, local fields, phonons or spin–orbit coupling", "program": "dft", "known_error": "We have no test on magnets, and in our tests on 54 other crystals with direct gaps over 1.2 eV, it missed the refractive index measured below the gap by 3% on average."}, "notes": ["In a magnet one shift for all transitions is crude, and those within an ion's own shell, which colour many such crystals, are missing.", "The onsets share the error of HSE06's gap. In our tests on 44 magnetic insulators of 3d metals, HSE06 missed the measured gap, mostly an edge of absorption, by 0.7 eV on average, and was usually too wide.", "The remaining notes are on the crystal's structure and ground state.", "Nearly all the compounds of Fr from which the hull is built are copies of like elements' compounds, so a missing competing phase is likelier than usual.", "In our tests on oxides, the gap in r²SCAN with a U missed measured ones by 0.5 eV on average, and was about as often too wide as too narrow.", "r²SCAN+U can choose the wrong magnetic order, or give one to a crystal that really has none."], "caution": "Some of these results are doubtful; see the notes after them.", "values": {"refractive_index_at_long_wavelengths": 2.05, "electronic_permittivity": 4.2, "refractive_index_at_589_nm": 2.16, "refractive_index_at_589_nm_by_polarisation": {"across c": 2.17, "along c": 2.15}, "birefringence_at_long_wavelengths": 0.01, "birefringence_at_589_nm": 0.023, "abbe_number": 12, "onset_of_direct_absorption_at_1_per_μm_eV": 3.47, "onset_above_band_gap_eV": 0.22, "onset_of_direct_absorption_at_10_per_μm_eV": 3.68, "direct_absorption_at_589_nm_per_μm": 0, "efficiency_of_an_ideal_solar_cell_0.5_μm_thick_by_direct_absorption_percent": 1.6}, "structure": {"cell": {"a": 5.327, "c": 8.423}, "sites": [["Fr", "1a", 0, 0, 0], ["Fe", "1b", 0, 0, 0.5], ["Cr", "2d", "1/3", "2/3", 0.3006], ["O", "2d", "1/3", "2/3", 0.1102], ["O", "6g", 0.0923, 0.3379, 0.3614]], "relaxed_in": "r²SCAN+U (U = 2.5 eV on Fe and 1 eV on Cr)", "starting_structure": "a guess, made by putting other elements into another crystal's structure, with its cell estimated from like compounds, by learned potentials and a fit to DFT's volumes"}, "ground_state": {"method": "r²SCAN+U", "program": "dft", "energy_above_hull_meV_per_atom": 0, "magnetic_order": "antiferromagnetic"}, "notes_on_the_results": {"notes": ["Every transition is moved up by 0.96 eV, which makes the least direct gap 3.29 eV, as in HSE06. The band gap in HSE06 is 3.25 eV, and without phonons nothing is absorbed between the two.", "The transition across r²SCAN+U's least direct gap is forbidden or nearly so: its Kane energy 2|p|²/m is under 0.01 eV. The first transition at that point whose mean Kane energy is 1 eV or more lies 0.90 eV higher.", "Some polarisation reaches 1 per μm at 3.41 eV, and at 3.54 eV all of them do, a spread of 0.13 eV. By axis, it is first reached at 3.47 eV across c and 3.48 eV along c.", "Up to 10 eV, the mean ε₂, smoothed by 0.1 eV, has peaks of 5.4 at 4.2 eV, 4.9 at 6.3 eV and 3.0 at 8.9 eV.", "The order of its spins splits polarisations that the given structure makes alike, so the spread of the onsets is unsure, and the birefringence may owe something to that order."]}, "run_times": {"this_property": ["HSE06 single point with band energies (24 atoms, 12 k-points, bands at 4 k-points, spin-polarised): 71 s on 32 vCPUs (Intel Xeon).", "r²SCAN+U single point with independent-particle optics, 2 runs (24 atoms, 96 k-points, spin-polarised): 70 s (1 k-point for the optics, 67 empty bands) and 1.8 h (113 empty bands, k·p interpolation between the k-points) on 16 vCPUs.", "Together these used 30 vCPU-hours."]}}